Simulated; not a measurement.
{"formula": "Na3AuO2", "space_group": "Ibam", "property": "refractive index and optical absorption", "method": {"name": "r²SCAN by independent particles, moved to HSE06's gap, without excitons, local fields, phonons or spin–orbit coupling", "program": "dft", "known_error": "In our tests on 54 crystals with direct gaps over 1.2 eV, it missed the refractive index measured below the gap by 3% on average, while Abbe numbers were about a quarter too high, and absorption near the edge was often only half the measured."}, "notes": ["If p, d or f levels of Au form a band edge, spin–orbit coupling mixes them, which can brighten a weak or forbidden transition, though not one that parity forbids, and can shrink the spread between polarisations.", "The onsets share the error of HSE06's gap. In our tests on 150 semiconductors to which it gave 1 to 4 eV, HSE06 missed the measured gap by 0.3 eV on average, and was up to about 1 eV too narrow in ionic ones.", "Coordinates of k are in the reciprocal axes of the conventional cell.", "The remaining notes are on the crystal's structure and ground state.", "In our tests on compounds of Rh, Ir, Pd, Pt or Au with oxygen or a halogen, the gap in r²SCAN was typically 30 to 50% narrower than HSE06's, which may itself be too wide.", "With spin–orbit coupling a gap in r²SCAN is usually too narrow, so it needn't be nearer the real one than the gap without."], "caution": "Some of these results are doubtful; see the notes after them.", "structure": {"cell": {"a": 5.356, "b": 10.694, "c": 6.062}, "sites": [["Na", "4a", 0, 0, 0.25], ["Na", "8g", 0, 0.2632, 0.25], ["Au", "4d", 0.5, 0, 0], ["O", "8j", 0.226, 0.1356, 0]], "relaxed_in": "r²SCAN", "starting_structure": "a calculated one from the Alexandria database"}, "values": {"refractive_index_at_long_wavelengths": 2.04, "electronic_permittivity": 4.14, "refractive_index_at_589_nm": 2.14, "refractive_index_at_589_nm_by_polarisation": {"along a": 2.07, "along b": 2.06, "along c": 2.29}, "birefringence_at_long_wavelengths": 0.16, "birefringence_at_589_nm": 0.228, "abbe_number": null, "onset_of_direct_absorption_at_1_per_μm_eV": 3.03, "onset_above_band_gap_eV": 0.6, "onset_of_direct_absorption_at_10_per_μm_eV": 4.1, "direct_absorption_at_589_nm_per_μm": 0, "efficiency_of_an_ideal_solar_cell_0.5_μm_thick_by_direct_absorption_percent": 5.3}, "ground_state": {"method": "r²SCAN", "program": "dft", "energy_above_hull_meV_per_atom": 0, "magnetic_order": "none"}, "notes_on_the_results": {"notes": ["Every transition is moved up by 0.68 eV, which makes the least direct gap 2.59 eV, as in HSE06. The band gap in HSE06 is 2.44 eV, and without phonons nothing is absorbed between the two.", "The transition across r²SCAN's least direct gap, at a point near k = (0, 0.22, 0), is weak: its Kane energy 2|p|²/m is 0.07 eV, as a mean over polarisations (0.20 along a, 0.00 along b and 0.00 along c). The first transition at that point whose mean Kane energy is 1 eV or more lies 1.63 eV higher.", "Direct absorption that is under 1 per μm, but can still matter in a thick piece, begins at the least direct gap of 2.59 eV.", "Some polarisation reaches 1 per μm at 2.67 eV, and at 3.37 eV all of them do, a spread of 0.69 eV. By axis, it is first reached at 2.67 eV along a, 3.27 eV along b and 3.37 eV along c.", "Up to 10 eV, the mean ε₂, smoothed by 0.1 eV, has peaks of 8.0 at 4.4 eV, 5.1 at 5.6 eV and 5.1 at 7.0 eV.", "The mean index rises by 0.1002 from 656 to 486 nm, for an Abbe number of 11.4, which doesn't count, since the crystal absorbs at or near those wavelengths.", "Sunlight (AM1.5G) offers 7.0 mA/cm² above the band gap of 2.44 eV, of which a film 500 nm thick on a mirror, with no reflection at its front, absorbs 2.7 by direct transitions. With only the radiative loss of a perfect absorber with that gap, a film's efficiency would be 5.3%.", "Spin–orbit coupling, which is left out, narrows the least direct gap by 0.11 eV, and may move the onsets by as much."]}, "run_times": {"this_property": ["HSE06 single point with band energies (12 atoms, 75 k-points, bands at 4 k-points): 15 s on 16 vCPUs (Intel Xeon).", "r²SCAN single point with independent-particle optics (12 atoms, 120 k-points, 60-point k-mesh for the optics, 96 bands, k·p interpolation between the k-points): 49 s on 4 vCPUs (Intel Xeon).", "r²SCAN single point with independent-particle optics (12 atoms, 120 k-points, 1 k-point for the optics, 18 empty bands): 14 s on 4 vCPUs (Intel Xeon).", "Together these used 8.2 vCPU-minutes."]}}